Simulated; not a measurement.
{"formula": "Sc8C4O", "space_group": "R-3m", "property": "orbital make-up of the electronic states", "method": {"name": "r²SCAN, with Löwdin's projections of the states", "program": "our DFT code", "known_error": "In our tests on 61 crystals, our DFT code and VASP agreed within 0.05 eV on a centre and 1 point on a share nine times in ten, but another choice of orbitals often changes a share by 10 to 60% of itself, and typically moves a centre by 0.1 eV, or by 0.3 for an early metal's d and 0.7 for a metal's p."}, "notes": ["Our DFT code projects the states on free atoms' orbitals, made orthogonal by Löwdin's method, and our own script averages over energy, so counts and shares are approximate.", "A shell's centre is the mean energy of the middle 80% of its filled states, over all its element's atoms, and its marks are the means around their 10% and 90% points. Its count includes its share of the bonds, so a formally empty shell has one too.", "What a shell has below the lowest energy that is counted, as in the 2s bands of N, O and F, is left out, so its count can be short.", "Energies are from the Fermi level, and states are counted down to −12 eV. A shell may have gaps between its marks, so its centre is a mean and needn't be a level. Weight in a distant band can pull a mark far out, and the centre too.", "Densities of states are of both spins, and are converged to about 5%, except beside narrow peaks and in dips. Those at the Fermi level are averaged over about 0.1 eV, so beside a steep edge they take in its tail.", "The rest of the states lies in shells that aren't named, such as most elements' outer s, or in no orbital, as between the atoms. Most metals' empty p shells aren't projected on, so their neighbours' counts and shares take in part of that weight.", "The d shell of Sc is wide enough to take in part of the neighbours' states, so its weight in the filled states and at the Fermi level can be too high."], "caution": "Some of these results are doubtful; see the notes after them.", "structure": {"cell": {"a": 6.625, "c": 16.098}, "sites": [["Sc", "6c", 0, 0, 0.2577], ["Sc", "18h", 0.1632, 0.8368, 0.5891], ["C", "3a", 0, 0, 0], ["C", "9e", 0.5, 0, 0], ["O", "3b", 0, 0, 0.5]], "relaxed_in": "r²SCAN", "starting_structure": "a calculated one from the Alexandria database"}, "values": {"filled_shells": {"Sc 3d": {"electrons_per_atom": 1.7, "centre_eV": -1.96, "lower_mark_eV": -6.9, "upper_mark_eV": -0.2}, "C 2p": {"electrons_per_atom": 3.5, "centre_eV": -2.07, "lower_mark_eV": -3.2, "upper_mark_eV": -1.1}, "O 2p": {"electrons_per_atom": 5.0, "centre_eV": -5.19, "lower_mark_eV": -5.3, "upper_mark_eV": -3.9}}, "states_at_the_fermi_level_per_eV_per_atom": 0.3, "mean_states_per_eV_per_atom_in_ranges_from_the_fermi_level": {"−1.5 to 0 eV": 0.56, "−0.3 to 0 eV": 0.85, "0 to 0.3 eV": 0.16, "0 to 1.5 eV": 0.41}, "shares_at_the_fermi_level_percent": {"Sc 3d": 70, "C 2p": 7, "the rest": 23}, "states_at_the_fermi_level_per_eV_per_atom_of_its_element": {"Sc 3d": 0.34, "C 2p": 0.066, "O 2p": 0.01}}, "ground_state": {"method": "r²SCAN", "program": "our DFT code", "energy_above_hull_meV_per_atom": 24, "magnetic_order": "none"}, "notes_on_the_results": {"notes": ["Averaged over about 0.1 eV, the curve that gives the ranges' means has 0.536 at its own Fermi level, so the figures at the Fermi level depend much on how the states are smeared and sampled.", "Within 1.5 eV of the Fermi level the density of states, per eV and atom and averaged over about 0.1 eV, is highest (0.98) at −1.40 eV. It stays above half of that from −2.38 to −1.23 eV, which reaches beyond those 1.5 eV. Within 1.5 eV of the Fermi level it is lowest (0.16) at −0.85 eV."]}, "run_times": {"this_property": ["Our DFT code, r²SCAN single point with density of states (13 atoms, 7×7×7 k-mesh, 12×12×12 k-mesh for the density of states): 19 s on 16 vCPUs (AMD EPYC)."]}}